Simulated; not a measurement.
{"molecule": "OsF2", "what": "How osmium difluoride ionises, takes up an electron and breaks into ions, in the gas", "formula": "F2Os", "about": "Each species is calculated as one molecule in vacuum, in its lowest form found. Molecules are chosen to fill series, and some have never been made.", "series": ["The ions of MF2, in the gas", "The ions of OsX2, in the gas", "The ions of OsOₙF2, in the gas", "The ions of OsFₙ, in the gas", "Ions by the loss of F from MF2, in the gas", "Ions by the loss of X from OsX2, in the gas", "Ions by the loss of F from OsOₙF2, in the gas", "Ions by the loss of F from OsFₙ, in the gas"], "method": {"program": "PySCF 2.15.1, with density fitting. Our own code converges most of its orbitals, by direct minimisation, moves the atoms, and does some of its sums in a faster order.", "structures": "Relaxed in ωB97X-D3(BJ) and def2-TZVP (def2-SVP on C and H past 12 atoms), with core potentials beyond Kr, and with diffuse s and p functions for an anion. Differences of its forces gave the harmonic vibrations. Hirshfeld's charges and spins rest on spherical, spin-restricted Hartree–Fock atoms in their ground configurations, with fractional fillings.", "search": "A neutral's shapes, conformers and spins were searched with the learned potential OrbMol-v2, and then with DFT. Each ion was relaxed in its likely spins, first in def2-SVP, from the neutral's structure, from forms that the potential proposed and, with up to 8 atoms, from stretched and bent ones. It's the lowest form that any start reached, even if its bonds changed. Other isomers weren't searched for, and may lie lower.", "energies": "Differences of single points on those structures, with all electrons and scalar relativity (X2C), in x2c-TZVPPall with diffuse s, p and d functions (on H, x2c-TZVPall with a diffuse s). Each electronic state is the lowest found in ωB97X-D3(BJ), and the other methods start from it. Open shells are unrestricted, and so is a singlet where that was found to lower it. The main method is ωB97M-V, whose VV10 term is added after convergence, and B2GP-PLYP is a double hybrid. Each species has the spin that is lowest in ωB97M-V, unless all three other functionals put another lower. PBE0, and r²SCAN more so, tend to spread a hole or an extra electron too widely, which makes such ions too stable. An anion counts only if it holds its electron, in ωB97M-V and at its own structure, since the energy of one that doesn't depends on the basis.", "CCSD(T)": "On BHandHLYP's determinant of the same state, in x2c-QZVPPall with diffuse s to f functions (on H, x2c-TZVPPall with diffuse s and p). The empty orbitals are cut to the natural ones with fillings over about 10⁻⁴, and MP2 adds the rest. The valence is correlated, with the outer core of groups 1 to 12 and the filled d shell of groups 13 and 14. It isn't extrapolated to a complete basis.", "shared_terms": "Every method's value includes the same spin–orbit shift, from two-component X2C with Boettger's screening, in a split-valence basis, with 30% exact and 70% non-collinear Slater exchange, whose spin part is scaled where a transition metal's spin would otherwise change. In tests that scaling itself lowered a state by up to 0.14 eV (2% of an ionisation energy), and which states had it isn't recorded. The shift can also miss much of a degenerate level's lowering, which matters most in small radicals of heavy metals. Adiabatic values and thresholds are for 0 K, with the same unscaled zero-point energies. Vertical ones have none. An affinity is positive where the anion lies below the neutral."}, "checks_against_measurements": ["On 24 measured vertical ionisation energies of transition metals' compounds (d⁰ and d¹⁰ halides and oxides, metallocenes and two carbonyls), ωB97M-V is off by a mean of 0.22 eV (2.3%), which passes the limit of 5% that was set beforehand, as do its trends. It had no case like this one, so this counts as unchecked.", "On 23 measured adiabatic ionisation energies of transition metals' compounds (small oxides, carbonyls, Cp compounds and three monofluorides), ωB97M-V is off by a mean of 0.22 eV (2.9%), which passes the limit of 5% that was set beforehand, as do its trends. It had no case like this one, so this counts as unchecked.", "On 36 measured adiabatic electron affinities of transition metals' compounds (mostly oxides and carbonyls, with only two halides), ωB97M-V is off by a mean of 0.20 eV (9.8%), which passes the limit of 12% that was set beforehand, as do its trends. It had no case like this one, so this counts as unchecked.", "On 14 measured vertical detachment energies (two thirds of them of metal halides' closed-shell anions), ωB97M-V is off by a mean of 0.13 eV (2.7%), but that is too few to judge. It gave no value for 1 more. Its mean signed error is -2.0%, and its largest is 0.22 eV. Its differences between related molecules are 17% off, and 5 of the 5 that are clearly not zero have the right sign. The other methods' mean errors are PBE0-D3(BJ) 11.1% on 14, r²SCAN-D4 15.0% on 14, B2GP-PLYP-D3(BJ) 5.4% on 14, CCSD(T) 1.2% on 14.", "On 16 measured thresholds of dissociative ionisation (of halomethanes, three hydrides and three carbonyls), ωB97M-V is off by a mean of 0.25 eV (2.1%), which passes the limit of 3% that was set beforehand, as do its trends. It had no case like this one, so this counts as unchecked.", "Vertical affinities and the other thresholds have no check of their own."], "check_of_the_search": "120 of these molecules, of up to 25 atoms, were drawn at random and calculated again from other starts, with twice the search. Of 63 main-group ones, 59 kept their ionisation energies and adiabatic affinity within 0.05 eV (about 0.5% of an ionisation energy), and in 1 a value changed by over 0.2 eV or only one search found the ion. Of 57 with a transition metal, 54 kept their ionisation energies and adiabatic affinity within 0.05 eV (about 0.5% of an ionisation energy), and in none a value changed by over 0.2 eV or only one search found the ion.", "check_in_a_second_code": "Psi4 1.11 repeated ωB97M-V's single points for 56 small molecules drawn at random, from its own first guess and with no search for the electronic state. Of 99 adiabatic ionisation energies and affinities, 88 agree within 0.02 eV (about 0.2% of an ionisation energy, or 1% of an affinity), and 9 differ by over 0.1 eV. In 8 of those Psi4's total energies are the higher, as they would be if it stopped in a higher state. The median difference is 0.3 meV. ", "doubts": ["Some of these results are doubtful; see the notes after them."], "ionisation": {"vertical_ionisation_energy": {"eV": {"ωB97M-V": 10.17, "PBE0-D3(BJ)": 10.0, "r²SCAN-D4": 9.9, "B2GP-PLYP-D3(BJ)": 10.08, "CCSD(T)": 9.93}, "agreement": "They agree on its sign, and span 0.27 eV (3% of ωB97M-V's).", "of_which_eV": {"spin–orbit": 0.11}}, "adiabatic_ionisation_energy": {"eV": {"ωB97M-V": 10.03, "PBE0-D3(BJ)": 9.84, "r²SCAN-D4": 9.76, "B2GP-PLYP-D3(BJ)": 9.94, "CCSD(T)": 9.8}, "agreement": "They agree on its sign, and span 0.27 eV (3% of ωB97M-V's).", "of_which_eV": {"zero-point": 0.0, "spin–orbit": 0.06}}, "the_ion's_relaxation_from_the_neutral's_structure_in_ωB97M-V_eV": -0.09, "the_orbital_that_is_emptied_in_ωB97M-V": {"percent_on": {"Os 5d": 100}, "rms_radius_Å": 1.1, "without_that_electron_it_is_a": "sextet"}}, "attachment": {"vertical_electron_affinity": {"eV": {"ωB97M-V": 2.36, "PBE0-D3(BJ)": 2.25, "r²SCAN-D4": 2.35, "B2GP-PLYP-D3(BJ)": 2.41, "CCSD(T)": 2.41}, "agreement": "They agree on its sign, and span 0.16 eV (7% of ωB97M-V's).", "of_which_eV": {"spin–orbit": -0.03}}, "adiabatic_electron_affinity": {"eV": {"ωB97M-V": 2.41, "PBE0-D3(BJ)": 2.26, "r²SCAN-D4": 2.37, "B2GP-PLYP-D3(BJ)": 2.44, "CCSD(T)": 2.45}, "agreement": "They agree on its sign, and span 0.19 eV (8% of ωB97M-V's).", "of_which_eV": {"zero-point": 0.01, "spin–orbit": -0.03}}, "anion's_vertical_detachment_energy": {"eV": {"ωB97M-V": 2.48, "PBE0-D3(BJ)": 2.36, "r²SCAN-D4": 2.46, "B2GP-PLYP-D3(BJ)": 2.51, "CCSD(T)": 2.52}, "agreement": "They agree on its sign, and span 0.16 eV (6% of ωB97M-V's).", "of_which_eV": {"spin–orbit": -0.02}}, "the_ion's_relaxation_from_the_neutral's_structure_in_ωB97M-V_eV": -0.03, "the_extra_electron's_orbital_in_the_relaxed_anion_in_ωB97M-V": {"percent_on": {"Os 6s": 65, "Os 5d": 33}, "rms_radius_Å": 1.7, "without_that_electron_it_is_a": "quintet"}}, "breaking": {"a_threshold_is": "The least energy that an electron has to bring, for two parts at rest in their lowest forms. An ion can appear later than that, since no barrier or rate of breaking is calculated, and attachment happens only at the molecule's resonances, which aren't calculated either. A negative threshold means that the step gives out energy. To break a bond into neutrals or an ion pair, an electron usually has to excite the molecule first, which can take several eV more than the energy given. Only the breaks that are listed were calculated, and another, such as one within a ligand or the loss of H2 or HX, may need less.", "breaks": [{"parts": [{"species": "OsF", "name": "osmium monofluoride", "spins": {"OsF": "quartet", "OsF⁺": "quintet", "OsF⁻": "quintet"}, "in_ωB97M-V_eV": {"adiabatic ionisation energy": 8.92, "adiabatic electron affinity": 1.6}}, {"species": "F", "name": "fluorine atom", "spins": {"F": "doublet", "F⁺": "triplet", "F⁻": "singlet"}, "in_ωB97M-V_eV": {"adiabatic ionisation energy": 17.43, "adiabatic electron affinity": 3.34}}], "thresholds": [{"bond dissociation energy at 0 K": "OsF2 → OsF + F", "eV": {"ωB97M-V": 5.16, "PBE0-D3(BJ)": 5.22, "r²SCAN-D4": 5.25, "B2GP-PLYP-D3(BJ)": 5.17, "CCSD(T)": 5.17}, "agreement": "They agree on its sign, and span 0.09 eV (2% of ωB97M-V's).", "of_which_eV": {"zero-point": -0.06, "spin–orbit": -0.38}}, {"dissociative ionisation": "e⁻ + OsF2 → OsF⁺ + F + 2 e⁻", "eV": {"ωB97M-V": 14.08, "PBE0-D3(BJ)": 14.03, "r²SCAN-D4": 14.22, "B2GP-PLYP-D3(BJ)": 14.07, "CCSD(T)": 14.08}, "agreement": "They agree on its sign, and span 0.19 eV (1% of ωB97M-V's).", "of_which_eV": {"zero-point": -0.05, "spin–orbit": -0.05}, "dissociation_energy_of_OsF2⁺_into_these_in_ωB97M-V_eV": 4.05}, {"dissociative ionisation": "e⁻ + OsF2 → OsF + F⁺ + 2 e⁻", "eV": {"ωB97M-V": 22.59, "PBE0-D3(BJ)": 22.66, "r²SCAN-D4": 22.78, "B2GP-PLYP-D3(BJ)": 22.53, "CCSD(T)": 22.5}, "agreement": "They agree on its sign, and span 0.28 eV (1% of ωB97M-V's).", "of_which_eV": {"zero-point": -0.06, "spin–orbit": -0.38}, "dissociation_energy_of_OsF2⁺_into_these_in_ωB97M-V_eV": 12.57}, {"dissociative attachment": "e⁻ + OsF2 → OsF⁻ + F", "eV": {"ωB97M-V": 3.56, "PBE0-D3(BJ)": 3.6, "r²SCAN-D4": 3.64, "B2GP-PLYP-D3(BJ)": 3.52, "CCSD(T)": 3.38}, "agreement": "They agree on its sign, and span 0.26 eV (7% of ωB97M-V's).", "of_which_eV": {"zero-point": -0.07, "spin–orbit": -0.06}, "dissociation_energy_of_OsF2⁻_into_these_in_ωB97M-V_eV": 5.97}, {"dissociative attachment": "e⁻ + OsF2 → OsF + F⁻", "eV": {"ωB97M-V": 1.83, "PBE0-D3(BJ)": 2.01, "r²SCAN-D4": 1.97, "B2GP-PLYP-D3(BJ)": 1.81, "CCSD(T)": 1.83}, "agreement": "They agree on its sign, and span 0.20 eV (11% of ωB97M-V's).", "of_which_eV": {"zero-point": -0.06, "spin–orbit": -0.38}, "dissociation_energy_of_OsF2⁻_into_these_in_ωB97M-V_eV": 4.24}, {"ion pair": "e⁻ + OsF2 → OsF⁺ + F⁻ + e⁻", "eV": {"ωB97M-V": 10.75, "PBE0-D3(BJ)": 10.81, "r²SCAN-D4": 10.94, "B2GP-PLYP-D3(BJ)": 10.71, "CCSD(T)": 10.74}, "agreement": "They agree on its sign, and span 0.23 eV (2% of ωB97M-V's).", "of_which_eV": {"zero-point": -0.05, "spin–orbit": -0.05}}]}], "notes": ["In ωB97M-V the lowest dissociative ionisation here is e⁻ + OsF2 → OsF⁺ + F + 2 e⁻, at 14.08 eV. It's the lowest in the other methods too.", "In ωB97M-V the lowest dissociative attachment here is e⁻ + OsF2 → OsF + F⁻, at 1.83 eV. It's the lowest in the other methods too."]}, "structures": [{"species": "OsF2", "spin": "quintet", "⟨S²⟩_in_ωB97M-V": 6.01, "spins_relaxed": ["singlet", "triplet", "quintet"], "electronic_energies_of_other_low_spins_over_this_one_eV": {"triplet": {"ωB97M-V": 0.44, "PBE0-D3(BJ)": 0.52, "r²SCAN-D4": 0.33, "B2GP-PLYP-D3(BJ)": 0.57, "note": "This is a mixture of spins (⟨S²⟩ is 2.48 in ωB97M-V), so the pure triplet's gap may differ much."}}, "starts_relaxed": {"by the learned potential": 26, "by DFT": 15}, "in_ωB97X-D3(BJ)": {"parts": [{"part": "Os", "count": 1, "Hirshfeld_charge_e": 0.53, "Hirshfeld_spin": 3.61}, {"part": "F", "count": 2, "distances_Å": {"Os–F": 1.885}, "Hirshfeld_charge_e": -0.27, "Hirshfeld_spin": 0.19}], "angles_degrees": {"F–Os–F": [180]}, "zero_point_energy_eV": 0.101, "harmonic_wavenumbers_cm⁻¹": "151 152 656 662", "atoms_Å": "Os 0.000 0.000 0.000; F -1.084 -1.501 -0.353; F 1.090 1.497 0.352"}}, {"species": "OsF2⁺", "spin": "sextet", "⟨S²⟩_in_ωB97M-V": 8.76, "spins_relaxed": ["doublet", "quartet", "sextet"], "electronic_energies_of_other_low_spins_over_this_one_eV": {"quartet": {"ωB97M-V": 0.19, "PBE0-D3(BJ)": 0.36, "r²SCAN-D4": 0.27, "B2GP-PLYP-D3(BJ)": 0.3}, "doublet": {"ωB97M-V": 0.5, "PBE0-D3(BJ)": 0.73, "r²SCAN-D4": 0.65, "B2GP-PLYP-D3(BJ)": 0.67, "note": "This is a mixture of spins (⟨S²⟩ is 1.59 in ωB97M-V), so the pure doublet's gap may differ much."}}, "starts_relaxed": {"by the learned potential": 48, "by DFT": 18}, "in_ωB97X-D3(BJ)": {"parts": [{"part": "Os", "count": 1, "Hirshfeld_charge_e": 1.26, "Hirshfeld_spin": 4.4}, {"part": "F", "count": 2, "distances_Å": {"Os–F": 1.838}, "Hirshfeld_charge_e": -0.13, "Hirshfeld_spin": 0.3}], "angles_degrees": {"F–Os–F": [180]}, "zero_point_energy_eV": 0.105, "harmonic_wavenumbers_cm⁻¹": "86 90 749 765", "atoms_Å": "Os 0.000 0.000 0.000; F -1.074 -1.456 -0.320; F 1.073 1.457 0.320"}}, {"species": "OsF2⁻", "spin": "quartet", "⟨S²⟩_in_ωB97M-V": 3.77, "spins_relaxed": ["doublet", "quartet"], "starts_relaxed": {"by the learned potential": 36, "by DFT": 12}, "in_ωB97X-D3(BJ)": {"parts": [{"part": "Os", "count": 1, "Hirshfeld_charge_e": -0.28, "Hirshfeld_spin": 2.73}, {"part": "F", "count": 2, "distances_Å": {"Os–F": 1.931}, "Hirshfeld_charge_e": -0.36, "Hirshfeld_spin": 0.13}], "angles_degrees": {"F–Os–F": [180]}, "zero_point_energy_eV": 0.091, "harmonic_wavenumbers_cm⁻¹": "164 165 562 575", "atoms_Å": "Os 0.000 0.000 0.000; F -1.109 -1.539 -0.366; F 1.106 1.541 0.366"}}], "notes_on_the_results": {"doubts": ["The spin–orbit shift, which is only rough for a transition metal's ions, is 0.38 eV for OsF2 → OsF + F (and over 0.3 eV for 2 more thresholds)."]}, "run_times": ["search over shapes, conformers and spins, with the learned potential OrbMol-v2, 2 runs (2 to 3 atoms): 10 to 11 s each on 4 vCPUs (AMD EPYC).", "ωB97X-D3(BJ) relaxations of a neutral species, with its vibrations, and its single points in four functionals and with spin–orbit coupling, and its ions at that structure, its Hartree–Fock orbitals and its dipole in small fields, in PySCF, 3 runs (1 to 3 atoms): 14 to 400 s each on 4 vCPUs (AMD EPYC).", "CCSD(T) in a quadruple-zeta basis, in PySCF, 9 runs (2 to 3 atoms): 87 to 322 s each on 8 vCPUs (AMD EPYC, Intel Xeon).", "search over the ions' shapes, conformers and spins, with the learned potential OrbMol-v2 (3 atoms): 25 s on 4 vCPUs (AMD EPYC).", "ωB97X-D3(BJ) relaxations of a cation, with its vibrations, and its single points in four functionals and with spin–orbit coupling, in PySCF, 3 runs (1 to 3 atoms): 10 to 607 s each on 4 vCPUs (AMD EPYC).", "ωB97X-D3(BJ) relaxations of an anion, with its vibrations, and its single points in four functionals and with spin–orbit coupling, in PySCF, 3 runs (1 to 3 atoms): 13 to 447 s each on 4 vCPUs (AMD EPYC).", "CCSD(T) in a quadruple-zeta basis, in PySCF, 3 runs (1 atoms): 7 to 8 s each on 4 vCPUs (AMD EPYC)."]}